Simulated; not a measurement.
{"subject": "A step of wet etching: the Si–Ge bond of SiH₂(GeH₃)–GeH₃, attacked in water by water, with 1 further water molecule", "context": "The cluster is a free molecule that stands for one site of SiGe, with no lattice to hold it. The etchant is met in rinses and every aqueous bath. Clusters and etchants are crossed systematically, so this needn't be a workable etch, and one step's rate isn't a film's etch rate.", "cluster_smiles": "[GeH3][SiH2:1][GeH3:2]", "etchant_smiles": "[OH2:3]", "numbered_atoms": "1 is the centre, 2 leaves it, and 3 or an atom like it attacks. Protons on N, O, S and halogens are free to move, so the names are of the starting forms.", "total_charge": 0, "method": {"search": "A learned potential (OrbMol-v2), with a correction for the solvent that we fitted to DFT, searched at random for the complexes, intermediates and saddles, with protons passing directly or by way of the other molecules. It kept only paths on which the named etchant breaks the named bond, though a water may bind the centre too, and which leave the cluster's other bonds whole. So an attack by another of the molecules, on another bond or on a capping group may be faster. Most of that search ran on a quicker network that we taught to copy the potential, which then refined the lowest. All structures are closed shells, so no path by way of radicals, or of the solid's own electrons and holes, was searched.", "structures_and_vibrations": "B3LYP-D4 in PySCF, in a C-PCM continuum of water with SMD's radii (but at least 2 Å for metals), then converged the lowest candidates, followed each saddle downhill to both its ends by relaxations in short steps, and gave the vibrations, by differences of its forces. Its basis is def2-SVP on H to F, and def2-TZVP on heavier atoms without the main groups' f functions, with diffuse functions on N, chalcogens and halogens. Every structure, vibration and energy here is from DFT or beyond. ", "energies": "Final energies are single points by PySCF, in the def2-TZVPD basis with density fitting, in SMD's continuum of water at 25 °C, with SMD18's radii for Br and I and at least 2 Å for each metal. Elements past Kr have def2's scalar-relativistic core potentials, and there is no other relativity, no spin–orbit coupling and no counterpoise correction. The second continuum is C-PCM, with 1.2 times the van der Waals radii (1.32 Å for H, and at least 2.4 Å for metals) and no surface tensions. The values in a vacuum are on the same structures. There most ions with two or more negative charges don't bind their last electrons, which only the basis holds in. CCSD(T) is a composite estimate of its basis limit in a vacuum, with ωB97M-V's solvation energy added: Hartree–Fock in quadruple zeta, MP2's correlation extrapolated from triple and quadruple zeta (both by PySCF), and Psi4's DLPNO-CCSD(T) less its local MP2 in triple zeta, with its normal cut-offs, but for a tight one on pairs and looser ones on triples. The bases are jun-cc-pV(n+d)Z for H, B to F and Al to Cl, cc-pwCVnZ for the d block, and aug-cc-pwCVnZ less its highest diffuse shell for the heavier p block, with core potentials from Cu on. The d block's outer cores and the heavier p block's d shells are correlated, and other cores are frozen. On 14 small reactions of ours, the local approximation was 0.014 eV (0.6% of their mean size) from canonical CCSD(T) on average, and at most 0.04 eV (3%), and bound every complex a little too weakly.", "charges_and_bond_orders": "Charges, Wiberg's bond orders (both in intrinsic atomic orbitals) and frontier levels are ωB97M-V's in SMD. Atoms are numbered by their lines in that point's own structure, and angles are in degrees.", "free_energies": "A free energy adds to each method's energy the zero-point and thermal terms of a rigid rotor and harmonic oscillator, with Grimme's free-rotor entropy for soft modes, at 1 mol/L. Each state is the lowest arrangement that was found for it, with no symmetry number or entropy of conformers, so values are for one bond. Changes of conformer and of hydrogen bonds, the moves of protons away from an intermediate's centre or within the reactants' and products' complexes, and a metal's uptake of water are all taken to be fast.", "barriers_and_rates": "The barrier is the largest rise in free energy along the path, from the separate reactants, their complex, or any intermediate that is reached before that rise's top. B3LYP-D4, with estimated thermal terms, judges which minima off the path are so reached. But where such a minimum seemed deep enough to raise the barrier, and its way in lay within about 30 kJ/mol of that top, ωB97M-V at 25 °C settles it for all methods. Every method's barrier is along the path that is lowest by ωB97M-V, which needn't be its own lowest. Rates are Eyring's, with no tunnelling or recrossing. The continuum is that of pure water at 25 °C at every temperature, which is a rough stand-in for a hot or concentrated bath, and its own entropy is counted in the energy. Bringing molecules together costs a gas's entropy here, so a barrier from the separate reactants probably grows too fast with temperature, by roughly 15 kJ/mol in 100 K, and these rates give no reliable activation energy."}, "known_errors": "These calculations missed their check against measurements, in every method. On 31 measured rates of molecules in water, ωB97M-V's barriers are 13 kJ/mol (17%) off on average, which is over a hundredfold in rate. It orders 49 of 53 clearly different pairs of molecules' rates rightly, but its differences are about as far off as the measured ones are large. Against 19 etch rates of Si, Ge and their compounds, each taken as one site's barrier, it's 27 kJ/mol (30%) off, and orders only 16 of 21 clear pairs rightly, so it doesn't predict selectivities. Its 22 activation energies are 30 kJ/mol (51%) too low on average. No molecule tested an oxidation, fluoride's attack on Si, or any bond of Si or Ge but Si–O, and nothing tested HfO₂, ZrO₂, a low-k film or any III–V compound but AlN. For bonds of Ge, ωB97M-V rightly makes SiGe slower than Si in TMAH, but with a barrier 40 kJ/mol (46%) too high. That of Ge in H₂O₂ is 57 (83%) too high, which wrongly makes it slower than Si there, though it really etches far faster. In our own tests, three new searches in place of the one, with an earlier and less thorough way of following them up, moved 102 barriers by 4 kJ/mol (6%) on average, 13 of them by over 10, and by at most 26. Converging and vibrating the structures again in a triple-zeta basis on every atom moved 21 smaller cases' barriers by 1.2 kJ/mol (1.4%) on average, and by at most 4. The forces leave out the grid's response. Adding it, on a finer grid, moved 34 structures' free energies by 0.3 kJ/mol on average (0.4% of a typical barrier), and by at most 3.", "separate_reactants": {"about": "The zero of every level is the cluster alone at 1 mol/L, and the etchant together with its waters at 27.7 mol/L, which is pure water's 55.3 shared among such clusters, each in the continuum.", "cluster": {"centre": "Si2", "centre's_charge": 0.28, "centre's_neighbours": [{"atoms": "Si2–Ge3", "group": "GeH₃, which leaves", "length_ang": 2.39, "bond_order": 1.0, "charge": 0.23}, {"atoms": "Si2–Ge1", "group": "GeH₃", "length_ang": 2.391, "bond_order": 1.0, "charge": 0.23, "angle_from_the_leaving_atom": 111}, {"atoms": "Si2–H7", "group": "H", "length_ang": 1.488, "bond_order": 0.96, "charge": -0.12, "angle_from_the_leaving_atom": 110}, {"atoms": "Si2–H8", "group": "H", "length_ang": 1.488, "bond_order": 0.96, "charge": -0.12, "angle_from_the_leaving_atom": 109}], "highest_filled_eV": -9.557, "lowest_empty_eV": 1.316}, "etchant_with_its_waters": {"molecules": "2 H₂O", "highest_filled_eV": -11.431}}, "mechanism": "direct: no adduct of the new group was found to lie on the path", "lowest_path_found": [{"point": "the reactants' complex", "molecules": "Ge₂SiH₈ + 2 H₂O", "free_energy_at_25_C_kJ_per_mol": {"ωB97M-V": 21.5, "PBE0-D3(BJ)": 18.7, "r²SCAN-D4": 21.5, "LC-ωPBE-D3(BJ)": 21.2, "CCSD(T)": 22.6, "ωB97M-V in C-PCM": 32.4}, "energy_without_thermal_terms_by_ωB97M-V_kJ_per_mol": -15.6, "centre": "Si2", "centre's_charge": 0.28, "centre's_neighbours": [{"atoms": "Si2–Ge3", "group": "GeH₃, which leaves", "length_ang": 2.39, "bond_order": 1.0, "charge": 0.24}, {"atoms": "Si2–Ge1", "group": "GeH₃", "length_ang": 2.39, "bond_order": 1.0, "charge": 0.24, "angle_from_the_leaving_atom": 111}, {"atoms": "Si2–H9", "group": "H", "length_ang": 1.489, "bond_order": 0.96, "charge": -0.11, "angle_from_the_leaving_atom": 109}, {"atoms": "Si2–H10", "group": "H", "length_ang": 1.487, "bond_order": 0.96, "charge": -0.12, "angle_from_the_leaving_atom": 110}]}, {"point": "saddle 1", "what": "Between the two ends of its descents, Si2–O5 forms, Si2–Ge3 breaks and H17 moves from O5 to Ge3.", "unstable_mode_per_cm": "122i", "that_mode_mostly_changes": ["Si2–Ge3", "Ge3–H17"], "free_energy_at_25_C_kJ_per_mol": {"ωB97M-V": 142.5, "PBE0-D3(BJ)": 141.6, "r²SCAN-D4": 136.5, "LC-ωPBE-D3(BJ)": 158.5, "CCSD(T)": 153.9, "ωB97M-V in C-PCM": 143.4}, "energy_without_thermal_terms_by_ωB97M-V_kJ_per_mol": 105.7, "centre": "Si2", "centre's_charge": 0.74, "centre's_neighbours": [{"atoms": "Si2–Ge3", "group": "GeH₃, which leaves", "length_ang": 3.038, "bond_order": 0.31, "charge": -0.28}, {"atoms": "Si2–Ge1", "group": "GeH₃", "length_ang": 2.381, "bond_order": 0.97, "charge": 0.21, "angle_from_the_leaving_atom": 82}, {"atoms": "Si2–O5", "group": "OH₂", "length_ang": 1.767, "bond_order": 0.55, "charge": -0.7, "hydrogen_bonds_accepted": 0, "angle_from_the_leaving_atom": 78}, {"atoms": "Si2–H9", "group": "H", "length_ang": 1.478, "bond_order": 0.92, "charge": -0.14, "angle_from_the_leaving_atom": 78}, {"atoms": "Si2–H10", "group": "H", "length_ang": 1.501, "bond_order": 0.85, "charge": -0.19, "angle_from_the_leaving_atom": 169}], "other_changing_bonds": [{"atoms": "Ge3–H17", "length_ang": 2.611, "bond_order": 0.04}], "other_imaginary_modes_counted_as_real_per_cm": ["71i"]}, {"point": "the products' complex", "molecules": "GeSiH₆O + GeH₄ + H₂O", "free_energy_at_25_C_kJ_per_mol": {"ωB97M-V": -33.2, "PBE0-D3(BJ)": -18.7, "r²SCAN-D4": -28.7, "LC-ωPBE-D3(BJ)": -26.8, "CCSD(T)": -26.3, "ωB97M-V in C-PCM": -31.1}, "energy_without_thermal_terms_by_ωB97M-V_kJ_per_mol": -63.9, "centre": "Si2", "centre's_charge": 0.91, "centre's_neighbours": [{"atoms": "Si2–Ge3", "group": "GeH₄, which leaves", "length_ang": 4.36, "bond_order": 0, "charge": 0.39}, {"atoms": "Si2–Ge1", "group": "GeH₃", "length_ang": 2.394, "bond_order": 0.96, "charge": 0.16}, {"atoms": "Si2–O5", "group": "OH", "length_ang": 1.657, "bond_order": 0.77, "charge": -0.94, "hydrogen_bonds_accepted": 0}, {"atoms": "Si2–H9", "group": "H", "length_ang": 1.488, "bond_order": 0.89, "charge": -0.19}, {"atoms": "Si2–H10", "group": "H", "length_ang": 1.485, "bond_order": 0.92, "charge": -0.16}]}], "barrier": {"at_25_C_kJ_per_mol": {"ωB97M-V": 142.5, "PBE0-D3(BJ)": 141.6, "r²SCAN-D4": 136.5, "LC-ωPBE-D3(BJ)": 158.5, "CCSD(T)": 153.9, "ωB97M-V in C-PCM": 143.4}, "range_over_the_methods_kJ_per_mol": 22.0, "that_range_as_percent_of_ωB97M-V's_barrier": 15, "by_ωB97M-V_it_runs": "from the separate reactants to saddle 1", "its_parts_by_ωB97M-V_kJ_per_mol": {"energy_in_a_vacuum": 150.6, "the_continuum": -44.9, "zero_point_energy": 0.9, "thermal_enthalpy": -2.1, "minus_T_times_entropy": 38.0}, "the_same_rise_by_the_structures'_B3LYP-D4_kJ_per_mol": 153.5}, "rates": [{"celsius": 25, "barrier_by_ωB97M-V_kJ_per_mol": 142.5, "log10_of_the_rate_per_second_in_pure_water": {"ωB97M-V": -12.2, "PBE0-D3(BJ)": -12.0, "r²SCAN-D4": -11.1, "LC-ωPBE-D3(BJ)": -15.0, "CCSD(T)": -14.2, "ωB97M-V in C-PCM": -12.3}}, {"celsius": 80, "barrier_by_ωB97M-V_kJ_per_mol": 149.8, "log10_of_the_rate_per_second_in_pure_water": {"ωB97M-V": -9.3, "PBE0-D3(BJ)": -9.2, "r²SCAN-D4": -8.4, "LC-ωPBE-D3(BJ)": -11.7, "CCSD(T)": -11.0, "ωB97M-V in C-PCM": -9.4}}, {"celsius": 160, "barrier_by_ωB97M-V_kJ_per_mol": 160.6, "log10_of_the_rate_per_second_in_pure_water": {"ωB97M-V": -6.4, "PBE0-D3(BJ)": -6.3, "r²SCAN-D4": -5.7, "LC-ωPBE-D3(BJ)": -8.3, "CCSD(T)": -7.8, "ωB97M-V in C-PCM": -6.5}}], "another_path": {"mechanism": "direct: no adduct of the new group was found to lie on the path", "points": ["the reactants' complex", {"point": "saddle 2", "what": "Between the two ends of its descents, Si2–O5 forms, Si2–Ge3 breaks and H17 moves from O5 to O4.", "unstable_mode_per_cm": "350i", "that_mode_mostly_changes": ["O4–H17", "O5–H17"], "free_energy_at_25_C_kJ_per_mol": {"ωB97M-V": 148.3, "PBE0-D3(BJ)": 146.1, "r²SCAN-D4": 140.2, "LC-ωPBE-D3(BJ)": 164.9, "CCSD(T)": 161.3, "ωB97M-V in C-PCM": 151.8}, "energy_without_thermal_terms_by_ωB97M-V_kJ_per_mol": 114.6, "centre": "Si2", "centre's_charge": 0.78, "centre's_neighbours": [{"atoms": "Si2–Ge3", "group": "GeH₃, which leaves", "length_ang": 3.101, "bond_order": 0.26, "charge": -0.27}, {"atoms": "Si2–Ge1", "group": "GeH₃", "length_ang": 2.377, "bond_order": 0.98, "charge": 0.21, "angle_from_the_leaving_atom": 81}, {"atoms": "Si2–O5", "group": "OH₂", "length_ang": 1.755, "bond_order": 0.59, "charge": -0.74, "hydrogen_bonds_accepted": 0, "angle_from_the_leaving_atom": 79}, {"atoms": "Si2–H9", "group": "H", "length_ang": 1.506, "bond_order": 0.84, "charge": -0.2, "angle_from_the_leaving_atom": 171}, {"atoms": "Si2–H10", "group": "H", "length_ang": 1.477, "bond_order": 0.92, "charge": -0.14, "angle_from_the_leaving_atom": 77}], "other_changing_bonds": [{"atoms": "O4–H17", "length_ang": 1.242, "bond_order": 0.38}, {"atoms": "O5–H17", "length_ang": 1.175, "bond_order": 0.44}]}, {"point": "intermediate 1", "what": "an intermediate with the bond broken and a new group on the centre", "molecules": "GeSiH₆O + GeH₃⁻ + H₃O⁺", "free_energy_at_25_C_kJ_per_mol": {"ωB97M-V": 138.8, "PBE0-D3(BJ)": 140.4, "r²SCAN-D4": 129.7, "LC-ωPBE-D3(BJ)": 164.1, "CCSD(T)": 148.0, "ωB97M-V in C-PCM": 152.2}, "energy_without_thermal_terms_by_ωB97M-V_kJ_per_mol": 96.3, "centre": "Si2", "centre's_charge": 0.89, "centre's_neighbours": [{"atoms": "Si2–Ge3", "group": "GeH₃, which leaves", "length_ang": 4.841, "bond_order": 0, "charge": -0.31}, {"atoms": "Si2–Ge1", "group": "GeH₃", "length_ang": 2.391, "bond_order": 0.97, "charge": 0.18, "angle_from_the_leaving_atom": 75}, {"atoms": "Si2–O5", "group": "OH", "length_ang": 1.687, "bond_order": 0.7, "charge": -0.84, "hydrogen_bonds_accepted": 1, "angle_from_the_leaving_atom": 40}, {"atoms": "Si2–H9", "group": "H", "length_ang": 1.485, "bond_order": 0.92, "charge": -0.16, "angle_from_the_leaving_atom": 109}, {"atoms": "Si2–H10", "group": "H", "length_ang": 1.481, "bond_order": 0.94, "charge": -0.15, "angle_from_the_leaving_atom": 134}]}, {"point": "saddle 3", "what": "Between the two ends of its descents, H16 moves from O5 to Ge3 and H17 moves from O4 to O5.", "unstable_mode_per_cm": "191i", "that_mode_mostly_changes": ["O5–H17", "O4–H17"], "free_energy_at_25_C_kJ_per_mol": {"ωB97M-V": 128.2, "PBE0-D3(BJ)": 127.5, "r²SCAN-D4": 116.9, "LC-ωPBE-D3(BJ)": 145.4, "CCSD(T)": 140.1, "ωB97M-V in C-PCM": 137.8}, "energy_without_thermal_terms_by_ωB97M-V_kJ_per_mol": 97.4, "note": "By ωB97M-V, with the thermal terms, it lies under a neighbouring minimum, and so is no barrier from that side.", "centre": "Si2", "centre's_charge": 0.87, "centre's_neighbours": [{"atoms": "Si2–Ge3", "group": "GeH₃, which leaves", "length_ang": 4.332, "bond_order": 0, "charge": -0.34}, {"atoms": "Si2–Ge1", "group": "GeH₃", "length_ang": 2.39, "bond_order": 0.97, "charge": 0.19, "angle_from_the_leaving_atom": 75}, {"atoms": "Si2–O5", "group": "OH", "length_ang": 1.696, "bond_order": 0.68, "charge": -0.82, "hydrogen_bonds_accepted": 1, "angle_from_the_leaving_atom": 37}, {"atoms": "Si2–H9", "group": "H", "length_ang": 1.482, "bond_order": 0.94, "charge": -0.14, "angle_from_the_leaving_atom": 131}, {"atoms": "Si2–H10", "group": "H", "length_ang": 1.483, "bond_order": 0.92, "charge": -0.15, "angle_from_the_leaving_atom": 113}], "other_changing_bonds": [{"atoms": "Ge3–H16", "length_ang": 2.169, "bond_order": 0.23}, {"atoms": "O4–H17", "length_ang": 1.133, "bond_order": 0.49}, {"atoms": "O5–H16", "length_ang": 1.043, "bond_order": 0.64}, {"atoms": "O5–H17", "length_ang": 1.301, "bond_order": 0.33}]}, "the products' complex"], "barrier_at_25_C_kJ_per_mol": {"ωB97M-V": 148.3, "PBE0-D3(BJ)": 146.1, "r²SCAN-D4": 140.2, "LC-ωPBE-D3(BJ)": 164.9, "CCSD(T)": 161.3, "ωB97M-V in C-PCM": 152.2}}, "net_reaction": {"about": "That bond's reaction with the neutral reagent, between separate molecules in the continuum with no explicit water, each at 1 mol/L but for water, which is pure. Against eight measured equilibria, ωB97M-V's net reactions are 28 kJ/mol (109%) too favourable for the four in which HF replaces a borate's OH, and 6 (47%) off on average for the rest.", "smiles": "O + [GeH3][SiH2][GeH3] >> O[SiH2][GeH3] + [GeH4]", "free_energy_at_25_C_kJ_per_mol": {"ωB97M-V": -59.7, "PBE0-D3(BJ)": -43.1, "r²SCAN-D4": -55.2, "LC-ωPBE-D3(BJ)": -50.8, "CCSD(T)": -54.7, "ωB97M-V in C-PCM": -63.8}, "energy_without_thermal_terms_by_ωB97M-V_kJ_per_mol": -42.2}, "starts_in_the_search": 10252, "series": ["Si–GeH₃, with H or GeH₃ on the centre, in which what changes is the number of GeH₃ groups on the centre", "Si(GeH₃)–GeH₃, with H or OH on the centre, in which what changes is the number of OH groups on the centre", "Si(GeH₃)–GeH₃, with H or F on the centre, in which what changes is the number of F groups on the centre", "MH₂ with two M′H₃ groups, one of which leaves, in which what changes is the elements M and M′", "SiH₂(GeH₃)–GeH₃ with each etchant"], "structures_ang": {"the separate cluster": ["Ge -1.961 -0.333 0.190", "Si 0.163 0.576 0.803", "Ge 1.845 -0.081 -0.761", "H -2.370 0.162 -1.212", "H -1.897 -1.874 0.157", "H -3.062 0.081 1.189", "H 0.534 0.108 2.167", "H 0.075 2.062 0.844", "H 1.973 -1.617 -0.805", "H 3.225 0.506 -0.394", "H 1.476 0.410 -2.177"], "the reactants' complex": ["Ge -1.897 1.193 -0.820", "Si 0.298 1.479 0.084", "Ge 1.943 0.384 -1.261", "O 0.114 -1.697 2.999", "O -0.472 -2.379 0.358", "H -2.955 1.923 0.035", "H -1.960 1.756 -2.255", "H -2.286 -0.299 -0.883", "H 0.609 2.934 0.140", "H 0.347 0.953 1.475", "H 3.363 0.584 -0.690", "H 1.915 0.943 -2.699", "H 1.673 -1.134 -1.341", "H 0.320 -0.750 2.991", "H -0.090 -1.909 2.059", "H -1.200 -1.829 0.023", "H 0.278 -2.149 -0.215"], "saddle 1": ["Ge -0.872 1.552 1.488", "Si 0.053 -0.563 0.906", "Ge 2.200 1.179 -0.354", "O -1.889 -2.270 -1.881", "O -0.012 -1.085 -0.782", "H 0.214 2.511 2.011", "H -1.976 1.422 2.567", "H -1.512 2.178 0.231", "H 1.261 -1.011 1.630", "H -0.993 -1.571 1.284", "H 3.051 1.496 0.945", "H 3.405 0.756 -1.300", "H 2.036 2.669 -0.874", "H -2.750 -1.921 -1.593", "H -1.900 -3.213 -1.643", "H -0.834 -1.599 -1.242", "H 0.518 -0.527 -1.393"], "the products' complex": ["Ge -0.066 2.085 -0.148", "Si -1.961 0.635 -0.328", "Ge 1.216 -1.302 1.945", "O 0.651 -1.369 -2.125", "O -1.827 -0.378 -1.633", "H 1.255 1.289 -0.146", "H -0.014 3.072 -1.336", "H -0.123 2.914 1.153", "H -2.125 -0.134 0.936", "H -3.200 1.425 -0.540", "H 1.405 -2.383 3.025", "H 0.278 -1.837 0.850", "H 0.596 -0.044 2.575", "H -0.930 -0.757 -1.825", "H 1.036 -1.596 -1.262", "H 1.227 -0.667 -2.469", "H 2.580 -0.952 1.326"], "saddle 2": ["Ge 1.419 -1.783 0.492", "Si 0.018 -1.039 -1.278", "Ge -1.635 0.042 1.112", "O 0.305 2.532 -0.087", "O 0.021 0.683 -1.618", "H 0.614 -2.675 1.457", "H 2.644 -2.591 -0.013", "H 1.952 -0.569 1.280", "H 0.747 -1.381 -2.551", "H -1.296 -1.691 -1.455", "H -3.176 0.317 0.815", "H -1.844 -0.706 2.500", "H -1.349 1.490 1.764", "H -0.234 2.293 0.704", "H 1.227 2.583 0.220", "H 0.413 0.924 -2.478", "H 0.173 1.573 -0.865"], "intermediate 1": ["Ge -1.269 1.840 -1.121", "Si -1.828 0.446 0.739", "Ge 1.667 -1.921 -1.631", "O 1.777 -0.443 1.647", "O -0.641 -0.721 1.017", "H -2.308 2.976 -1.239", "H 0.124 2.470 -0.927", "H -1.272 1.039 -2.437", "H -3.126 -0.242 0.522", "H -1.882 1.218 2.001", "H 0.288 -2.252 -0.841", "H 2.524 -1.811 -0.241", "H 1.364 -0.345 -1.640", "H 2.137 -0.965 0.843", "H 0.744 -0.457 1.495", "H -0.388 -1.310 0.257", "H 2.087 0.478 1.553"], "saddle 3": ["Ge -0.108 2.553 -0.619", "Si 0.617 0.657 -1.880", "Ge -1.744 -0.961 1.371", "O 1.730 -1.767 0.676", "O 0.311 -0.772 -1.021", "H 0.416 3.845 -1.281", "H -1.645 2.625 -0.557", "H 0.443 2.476 0.818", "H 2.082 0.666 -2.102", "H -0.078 0.567 -3.188", "H -2.874 -1.987 1.815", "H -2.198 0.234 2.316", "H -0.616 -1.528 2.369", "H 1.099 -1.808 1.430", "H 1.973 -2.688 0.463", "H -0.548 -0.795 -0.431", "H 1.140 -1.318 -0.179"]}, "run_times": ["search by a learned potential (OrbMol-v2) plus a model of solvation, 2 runs (11 to 17 atoms): 15 to 1,036 s each on 16 vCPUs (Intel Xeon).", "convergence of saddles, with the descents to their ends, by B3LYP-D4 in C-PCM water, in PySCF, 4 runs (17 atoms): 327 to 544 s each on 8 vCPUs (AMD EPYC, Intel Xeon).", "relaxation of the lowest candidates by B3LYP-D4 in C-PCM water, in PySCF, 3 runs (17 atoms): 229 to 305 s each on 8 vCPUs (AMD EPYC).", "vibrations by B3LYP-D4 in C-PCM water, in PySCF, 6 runs (17 atoms): 165 to 232 s each on 16 vCPUs (AMD EPYC, Intel Xeon).", "relaxation of the lowest candidates by B3LYP-D4 in C-PCM water, in PySCF, 5 runs (3 to 11 atoms): 16 to 38 s each on 4 vCPUs (AMD EPYC).", "vibrations by B3LYP-D4 in C-PCM water, in PySCF, 5 runs (3 to 11 atoms): 7 to 201 s each on 4 vCPUs (AMD EPYC).", "search by a learned potential (OrbMol-v2) plus a model of solvation, 4 runs (3 to 9 atoms): 10 to 30 s each on 4 vCPUs (AMD EPYC).", "def2-TZVPD single points in PySCF, in four functionals in SMD water, and in ωB97M-V also in C-PCM and a vacuum, 11 runs (3 to 17 atoms): 18 to 408 s each on 4 vCPUs (AMD EPYC, Intel Xeon)."]}